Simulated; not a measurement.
{"formula": "ZrRh3", "space_group": "Pm-3m", "property": "sound speeds, the Debye temperature, and rough estimates of the thermal conductivity", "method": {"name": "Christoffel's equation for sound, starting from the crystal as relaxed in r²SCAN+D3", "program": "dft", "run_in": "r²SCAN+D3", "by_quantity": ["Debye temperature, longitudinal speed of sound, transverse speed of sound: r²SCAN+D3, from the elastic constants"], "in_general": "The elastic constants, from strained cells in the ground state's own method, give the speeds and the Debye temperature. Cahill's model gives the conductivity of a glass, and Slack's formula a rough one for the crystal, with no scattering calculated and the anharmonicity guessed from Poisson's ratio. In our test on 51 measured crystals, with r²SCAN's elastic constants, Slack's was typically off by a factor of 2.6, either way. The ground state's own program gives the stresses. Our own scripts fit the elastic constants to them, and apply the published formulas."}, "values": {"longitudinal_sound_speed_of_a_polycrystal_in_km/s": 6.06, "shear_sound_speed_of_a_polycrystal_in_km/s": 3.37, "Debye_mean_of_the_sound_speeds_in_km/s": 3.73, "highest_sound_speed_in_any_direction_in_km/s": 6.37, "lowest_sound_speed_in_any_direction_in_km/s": 2.84, "acoustic_impedance_of_a_polycrystal_in_MRayl": 67.2, "Debye_temperature_from_the_elastic_constants_in_K": 451, "least_lattice_thermal_conductivity_at_300_K_by_Cahill's_model_in_W/(m_K)": 1.01, "lattice_thermal_conductivity_at_300_K_by_Slack's_formula_in_W/(m_K)": null}, "structure": {"cell": {"a": 3.911}, "sites": [["Zr", "1a", 0, 0, 0], ["Rh", "3c", 0, 0.5, 0.5]], "relaxed_in": "r²SCAN+D3", "starting_structure": "a measured one from the Crystallography Open Database"}, "notes_on_the_results": {"notes": ["Sound, from the elastic constants by the DFT code's r²SCAN+D3: in a polycrystal 6.06 km/s lengthwise and 3.37 in shear, from a bulk modulus of 239 GPa, a shear modulus of 126 GPa and a density of 11.10 g/cm³. Its acoustic impedance is 67.2 MRayl.", "The three waves' speeds in km/s are 5.68, 3.79 and 3.79 along a. Over all directions they range from 2.84 to 6.37.", "Debye temperature: 451 K, from a mean speed of 3.73 km/s, which is over the single crystal's directions and weights the slowest waves most.", "Cahill's model gives 1.01 W/(m K) at 300 K for the conductivity that its lattice would have as a glass, which is roughly the least that it could have.", "In r²SCAN+D3 it is a metal, whose electrons carry and scatter heat, so Slack's estimate is left out."]}, "run_times": {"this_calculation": ["r²SCAN+D3 relaxation in a fixed cell for the elastic constants, 2 runs (4 atoms, 19×19×19 k-mesh, 1 step): 12 s each on 16 vCPUs (AMD EPYC)."]}}